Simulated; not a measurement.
{"formula": "Ba2Rh3", "space_group": "P-3m1", "property": "optical response and colour of a metal", "method": {"name": "r²SCAN+rVV10", "program": "dft", "known_error": "In our tests on 21 metals, its reflectance near 633 nm missed the measured one by 4 percentage points in the median, but by 19 to 28 in copper, TiN and AuAl₂, and in an earlier test by 38 in VN."}, "notes": ["The spectrum is that of independent particles, without local fields or spin–orbit coupling. The free electrons' damping isn't calculated, but taken as 0.1 eV. The transitions between bands are smeared by 0.1 eV, and their lifetimes, which would smooth peaks and dips, are left out.", "These are the figures of the magnetic order that is given, and can change much with that order. The plasma energy and colour can be far off if the moments are false. Local fields would change ε most for light polarised perpendicular to its layers.", "The lowest plasmon is taken as the first energy at which ε₁ rises through zero with an ε₂ under 2, or under 5 if that zero is sharp. The strongest peak of energy loss can lie far higher.", "The remaining notes are on the crystal's structure and ground state.", "r²SCAN+rVV10 can give a metal moments that are too large, or that the real one lacks, and can choose the wrong order."], "structure": {"cell": {"a": 4.452, "c": 9.088}, "sites": [["Ba", "2d", "1/3", "2/3", 0.2692], ["Rh", "1a", 0, 0, 0], ["Rh", "2d", "1/3", "2/3", 0.9552]], "relaxed_in": "r²SCAN+rVV10", "starting_structure": "a calculated one from the Alexandria database"}, "values": {"unscreened_plasma_energy_of_free_electrons_eV": 2.67, "least_unscreened_plasma_energy_over_polarisations_eV": 1.31, "polarisation_of_plasmon_and_onset": "across c", "lowest_plasmon_eV": 6.94, "interband_onset_eV": null, "reflectance_percent": {"450 nm": 53, "550 nm": 55, "633 nm": 54, "650 nm": 55}, "permittivity_at_633_nm": {"ε1": -5.2, "ε2": 12}, "interband_ε2": {"0.5 eV": 45, "0.75 eV": 32, "1 eV": 37, "1.25 eV": 30, "1.5 eV": 25, "2 eV": 12, "3 eV": 9.2, "5 eV": 4.2}, "plasmonic_quality_−ε1/ε2_at_633_nm": 0.41, "colour_CIELAB": {"L*": 79, "a*": -2, "b*": 1, "C*": 2}, "sunlight_absorbed_by_an_opaque_piece_percent": 43, "daylight_through_a_10_nm_film_percent": 32, "width_of_hyperbolic_range_eV": 0.0, "absorption_of_a_small_sphere_in_water_um2_per_um3": {"400 to 700 nm": 20, "700 to 1350 nm": 4.9}, "mean_interband_ε2_from_800_to_2500_nm": 33}, "ground_state": {"method": "r²SCAN+rVV10", "program": "dft", "energy_above_hull_meV_per_atom": 67, "magnetic_order": "ferromagnetic"}, "notes_on_the_results": {"notes": ["A reflectance is a flat surface's at normal incidence, and the colour is that of its mirror reflection in daylight. They and ε are means over polarisations. The film is free-standing, and the sunlight is AM1.5G. The sphere is far smaller than the wavelength, and a value for a range is a mean over photon energy.", "The crystal is so anisotropic that the film is calculated from the whole tensor of ε, and not from its mean. The film's value is the daylight that passes through flat grains which are much wider than the wavelength, averaged over all their orientations, for unpolarised light that falls face on. A single crystal 10 nm thick would pass 27 to 38%, depending on its orientation. A film whose grains are far smaller than its thickness would pass 33%, by Bruggeman's effective medium. We haven't tested either model of the grains against a measured film, and grains of a size between them can give a value outside both.", "The free electrons' plasma energy is 2.67 eV (3.1 across c and 1.3 along c). The plasmon is given for light polarised across c, where the crystal conducts best. That polarisation's ε₁ first rises through zero at 0.80 eV, but with an ε₂ of 42 that is too damped to count as a plasmon. The lowest zero that is sharp, or has little loss, is the plasmon at 6.94 eV. By axis, the lowest plasmons are: 6.94 eV (a zero at 0.80 eV is too damped) across c and none under 8 eV (a zero at 0.23 eV is too damped) along c.", "For light polarised across c, the ε₂ of the transitions between bands is already over 1 at 0.3 eV, the lowest energy that is looked at, so no onset is given. A clear window, in which it stays under 1 just above the plasmon, is looked for only where the plasmon lies under 5 eV.", "At 633 nm, by axis, ε is −11 + 15i across c and 5.9 + 6.7i along c. Depending on the polarisation, it reflects 66% across c and 29% along c, a contrast of 37 points.", "Between 0.5 and 5 eV, a small sphere of it in water absorbs with its most prominent peak at 4.60 eV, where its cross-section for each volume is 117 μm² per μm³ and ε is −2.3 + 2.7i for the polarisation that absorbs most. The sphere's plasmon needs ε₁ near −3.5 and a small ε₂.", "From 1.03 eV to 4.48 eV, ε₁ is negative for one polarisation and positive for another, and that is the widest of several such stretches. But to count as hyperbolic it has to be larger in size than ε₂ in both, and no such range is 0.05 eV wide. Within that stretch it comes nearest at 2.40 eV, where ε is −8.6 + 9.8i across c and 12 + 8.9i along c.", "The remaining notes are on the crystal's structure and ground state.", "The crystal lies 67 meV per atom above another structure of this formula, one from OQMD in space group Cmce."]}, "run_times": {"this_property": ["r²SCAN+rVV10 single point with independent-particle optics (5 atoms, 726 k-points, 106 bands, k·p interpolation between the k-points, spin-polarised): 39 s on 16 vCPUs (AMD EPYC)."]}}